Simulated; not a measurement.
{"formula": "NiFeSnO4", "space_group": "Imma", "property": "Bader charges", "method": {"name": "r²SCAN+U (U = 2.4 eV on Ni and 2.5 eV on Fe), with Bader's analysis of the density", "program": "our DFT code", "known_error": "In our tests on over 100 crystals, our DFT code's and VASP's mean charges of an element differed by 0.01 e in the median, and by about 0.3 e at most, in perchlorates, where our DFT code's match a calculation with all the electrons."}, "notes": ["A Bader charge is not an oxidation state: in a salt it's usually smaller, and in an alloy it also counts how the atoms share the space.", "Our own script averages the atoms' charges, and gives any maximum of the density on a bond between two like atoms of a non-metal or metalloid to those atoms.", "The values leave out spin–orbit coupling.", "The remaining notes are on the crystal's structure and ground state.", "In our tests on oxides, the gap in r²SCAN with a U missed measured ones by 0.5 eV on average, and was about as often too wide as too narrow.", "r²SCAN+U can choose the wrong magnetic order, or give one to a crystal that really has none."], "caution": "The crystal's structure or ground state is in some doubt; see the notes after the results.", "values": {"mean_charges_e": {"Ni": 1.31, "Fe": 1.43, "Sn": 2.52, "O": -1.31}, "mean_basin_volumes_Å3": {"Ni": 8.8, "Fe": 12.0, "Sn": 9.9, "O": 12.7}}, "structure": {"cell": {"a": 6.05, "b": 6.284, "c": 8.577}, "sites": [["Ni", "4c", 0.25, 0.25, 0.25], ["Fe", "4e", 0, 0.25, 0.6476], ["Sn", "4a", 0, 0, 0], ["O", "8h", 0, 0.0232, 0.2378], ["O", "8i", 0.229, 0.25, 0.0049]], "relaxed_in": "r²SCAN+U (U = 2.4 eV on Ni and 2.5 eV on Fe)", "starting_structure": "a calculated one from the Alexandria database"}, "ground_state": {"method": "r²SCAN+U", "program": "our DFT code", "energy_above_hull_meV_per_atom": 34, "magnetic_order": "antiferromagnetic"}, "notes_on_the_results": {"notes": ["The remaining notes are on the crystal's structure and ground state.", "The lowest calculated mixture of competing phases rests on the fitted energy of Ni, with which that metal's compounds are usually off by 0.1 eV for each of its atoms, and seldom by over 0.3. Alloys and other metal-rich compounds of Ni are left out in r²SCAN+U, and one of them might lower the mixture."]}, "run_times": {"this_property": ["Our DFT code, r²SCAN+U single point with Bader charges (28 atoms, 108 k-points, spin-polarised): 64 s on 16 vCPUs (AMD EPYC)."]}}